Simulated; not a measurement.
{"film": "amorphous Al₃O₃N", "guest": "Sc", "charge": "+3", "method": "Plane-wave PAW DFT in our DFT code, at Γ, in fixed periodic cells with one added atom of the guest. Many starts were proposed by a learned potential, and r²SCAN found every structure here, with a cutoff of 330 eV, coarse grids and a held total spin. Energies are single points at those structures, with a free spin and the program's search for lower electronic states, in r²SCAN, r²SCAN+rVV10 and PBEsol at 570 eV, and in HSE06 and DD-PBE0 at 510 eV. (The cutoffs are smooth, and the program's warnings quote their upper ends, 10% higher.) Another method may prefer another site, spin or path than r²SCAN's. DD-PBE0 is PBE0 with 1/ε∞ of exact exchange, here 0.31. A full shell with a wide gap was tested for a magnetic state only in r²SCAN. There is no spin–orbit coupling, and no thermal or zero-point term. A cell's highest filled and lowest empty Kohn–Sham levels are given where they lie at the guest, shifted for its images, which can put them outside the gap.", "cells": "The film is modelled by 6 periodic cells, with no surface, which were chosen from 12 for a low energy and a wide gap. First the learned potential PET-MAD-S 1.6 quenched them from the melt at a median rate of about 60 K/ps, with springs to keep hot anions from pairing. r²SCAN, in an earlier build of our DFT code, then aged each by keeping whichever of over 100 local disturbances lowered it, and r²SCAN+rVV10 relaxed it to zero stress. This record uses 2 of them.", "check_against_measurements": "This film and charge haven't been checked. In the method's main check, which it missed, singly charged ions' barriers in SiO₂ and As₂Se₃ were about a quarter too low. Six looser comparisons were from 56% too low to 31% too high, and four disputed or doubtful measurements were missed by factors of 2 to 9.", "known_errors": "Cells' barriers scatter by a median 21% of their mean. A missed chain leaves a barrier too high, and a missed site too low. Searched twice as hard from another seed, 11 barriers under 2.8 eV moved by a mean of 7% (37% at worst). Higher ones are usually too high: 11 moved by a mean of 12% (39% at worst), mostly downwards. The RPA, at r²SCAN's structures, differed from 113 full shells' barriers by a mean of 4%, and VASP's r²SCAN from 14 barriers by 1%. In cells four times as large, 9 barriers at charge +1 moved by a mean of 1.4%, and 3 other saddles weren't found again. Real films have rarer and deeper traps, and other defects, than a few small cells do.", "film_alone": {"atoms_in_a_cell": {"Al": 48, "N": 16, "O": 48}, "density_g_per_cm3": 3.19, "r²SCAN_permittivity_at_Γ_as_a_median_of_three_cells": {"static": 8.93, "optical": 3.19}, "gap_at_Γ_eV": {"r²SCAN": 3.8, "r²SCAN+rVV10": 3.74, "PBEsol": 3.14, "HSE06": 4.7, "DD-PBE0": 5.99}}, "definitions": "A cell's barrier is the highest top on the lowest chain of hops found that takes the guest from its lowest site to a site at least 10 Å away, and counts from the lowest site. The search, in r²SCAN, pulled the guest from the low sites in many directions, ran elastic bands between some of them, converged the saddles that mattered, and relaxed to both sides of each. The other methods were run only at the first site and r²SCAN's one or two highest tops, so they can miss their own highest. It's that atom's own barrier, with no field and no other defect. The charge is the whole cell's, and the barrier has no correction for its images. The film's strain energy is that of its atoms as they stand, with the guest taken away, over the untouched film. Its lasting change compares the last site with the first, each emptied and relaxed. Two of the film's atoms count as bonded up to 0.33 Å over their covalent radii's sum, unless both are Si, Ge, B or P and they share two or more N, O or C neighbours. A bond is listed as broken or made only if their distance also changes by over 0.5 Å, and a metal's contacts with metals, Si or Ge aren't listed.", "this_charge's_mean_energy_over_the_stablest_at_mid-gap_eV": {"r²SCAN": 0.0, "HSE06": 0.0}, "mean_barrier_eV": {"r²SCAN": 3.84, "r²SCAN+rVV10": 3.87, "PBEsol": 3.68, "HSE06": 3.74, "DD-PBE0": 3.75}, "methods_spread_percent_of_r²SCAN's": 5, "methods_agree_on_the_cells'_order": true, "rates": {"about": "log₁₀ of the rate a second of such a move, from each method's mean barrier, with an assumed prefactor of 10¹³ a second, no field, and the film and the charge unchanged. An error of 0.2 eV is 1.5 powers of ten at 400 °C.", "100 °C": {"r²SCAN": -38.9, "r²SCAN+rVV10": -39.3, "PBEsol": -36.7, "HSE06": -37.5, "DD-PBE0": -37.6, "r²SCAN's_slowest_and_fastest_cells": [-47.3, -30.4]}, "400 °C": {"r²SCAN": -15.7, "r²SCAN+rVV10": -16.0, "PBEsol": -14.6, "HSE06": -15.0, "DD-PBE0": -15.1, "r²SCAN's_slowest_and_fastest_cells": [-20.4, -11.1]}}, "by_cell": {"cell 1": {"search": "9 paths that a learned potential proposed, 523 pulls and 21 bands met 270 sites and 74 converged saddles, in 23,170 force calls, of which the last 1,628 gained little or nothing.", "barrier_eV": {"r²SCAN": 4.46, "r²SCAN+rVV10": 4.45, "PBEsol": 4.18, "HSE06": 4.48, "DD-PBE0": 4.57}, "r²SCAN": {"lowest_site": {"film's_bonds_changed": {"broken": {"Al–O": 11, "Al–N": 3}, "made": {"Al–N": 2, "Al–O": 10}}, "neighbours_Å": "O 2.00, O 2.01, N 2.15, O 2.20, O 2.21, O 2.52, O 2.52", "guest's_Bader_charge_e": 2.07, "cell's_moment_μB": 0, "highest_filled_level": {"over_the_film's_valence_edge_eV": -1.28, "share_on_the_guest": 0.03}, "film's_strain_energy_eV": 7.05, "atoms_within_3.6_Å_of_the_guest_xyz": "O -1.42 0.61 -1.28; O 0.34 -1.97 -0.15; N -1.70 -0.80 1.05; O -0.34 1.99 0.87; O 2.08 0.68 0.34; O 0.75 1.99 -1.35; O 1.44 -0.48 -2.02; Al -1.08 2.33 -0.98; Al -1.43 -2.35 0.08; Al 1.29 2.73 0.31; Al 2.57 0.78 -1.43; Al 1.56 -2.32 -1.44; O -1.89 -2.09 -1.65; Al -1.43 -1.16 2.77; O 0.28 -1.66 2.88; Al 2.81 0.04 1.89; Al -1.03 2.03 2.52; O 1.55 0.81 2.96; Al -2.60 -0.36 -2.21; Al 0.36 -0.56 -3.46; O 2.68 -1.79 1.59"}, "highest_top": {"distance_from_the_lowest_site_Å": 2.9, "film's_bonds_changed_since_then": {"broken": {"Al–O": 6, "Al–N": 2}, "made": {"Al–O": 5, "Al–N": 1}}, "neighbours_Å": "O 1.97, O 2.02, O 2.07, N 2.09, N 2.13, Al 2.43, O 2.51, O 2.84", "guest's_Bader_charge_e": 1.92, "cell's_moment_μB": 0, "film's_strain_energy_eV": 8.12, "atoms_within_3.6_Å_of_the_guest_xyz": "O -0.18 -0.58 1.87; O -0.38 1.95 0.36; O -2.03 -0.32 -0.20; N 0.74 -1.29 -1.47; N 1.94 0.36 0.79; Al -1.33 -1.29 -1.57; Al 0.43 1.18 2.16; O -0.96 0.70 -2.21; Al -0.14 2.12 -1.55; Al 2.61 0.26 -1.03; O 1.67 1.72 -1.52; Al 2.39 -1.28 1.35; Al 0.63 -2.94 -0.55; N -1.28 -2.94 -0.60; Al -3.12 1.03 0.22; O 1.61 -2.80 0.92; Al -1.24 -1.76 2.64"}, "hops": [{"top_eV": 3.13, "neighbours_at_the_top_Å": "O 1.88, N 2.00, O 2.05, O 2.24, O 2.81", "next_site_eV": 0.07, "neighbours_there_Å": "O 2.00, O 2.03, O 2.14, O 2.17, N 2.22, O 2.40, O 2.49", "guest_moves_Å": 0.2, "film's_largest_move_Å": 0.6, "lesser_sites_passed": 1}, {"top_eV": 4.2, "neighbours_at_the_top_Å": "O 1.89, O 2.02, O 2.09, N 2.17, O 2.24, O 2.58", "next_site_eV": 1.72, "neighbours_there_Å": "O 1.94, N 2.02, O 2.02, O 2.23, O 2.52, N 2.66", "guest_moves_Å": 2.7, "film's_largest_move_Å": 2.6}, {"top_eV": 4.46, "neighbours_at_the_top_Å": "O 1.97, O 2.02, O 2.07, N 2.09, N 2.13, Al 2.43, O 2.51, O 2.84", "next_site_eV": 3.04, "neighbours_there_Å": "O 1.97, N 2.01, N 2.06, O 2.06, O 2.30, Al 2.45, O 2.51, O 2.83", "guest_moves_Å": 3.5, "film's_largest_move_Å": 2.1, "lesser_sites_passed": 10}, {"top_eV": 4.44, "neighbours_at_the_top_Å": "N 1.94, O 2.03, O 2.12, O 2.13, O 2.26, Al 2.49, N 2.59", "next_site_eV": 0.84, "neighbours_there_Å": "O 1.97, N 2.01, O 2.07, O 2.11, O 2.17, Al 2.47, O 2.77, O 2.86", "guest_moves_Å": 3.7, "film's_largest_move_Å": 0.8, "lesser_sites_passed": 2}, {"top_eV": 3.09, "neighbours_at_the_top_Å": "O 2.00, N 2.02, O 2.05, N 2.16, O 2.71", "next_site_eV": 1.35, "neighbours_there_Å": "N 1.96, O 1.98, O 2.07, N 2.23, O 2.27, O 2.69, Al 2.75, O 2.83", "guest_moves_Å": 3.0, "film's_largest_move_Å": 0.9, "lesser_sites_passed": 3}, {"top_eV": 3.59, "neighbours_at_the_top_Å": "N 1.91, O 2.01, O 2.06, O 2.07, O 2.70", "next_site_eV": 1.79, "neighbours_there_Å": "O 1.89, N 2.07, O 2.19, O 2.19, O 2.25, O 2.31, O 2.44, Al 2.51, O 2.64", "guest_moves_Å": 2.7, "film's_largest_move_Å": 1.7, "lesser_sites_passed": 1}], "film's_bonds_changed_at_the_end": {"broken": {"Al–O": 8, "Al–N": 1}, "made": {"Al–O": 10, "Al–N": 1}}, "lasting_change_in_the_film_eV": -2.79}}, "cell 2": {"search": "5 paths that a learned potential proposed, 292 pulls and 11 bands met 115 sites and 29 converged saddles, in 9,329 force calls, of which the last 4,800 gained little or nothing.", "barrier_eV": {"r²SCAN": 3.22, "r²SCAN+rVV10": 3.28, "PBEsol": 3.19, "HSE06": 3.01, "DD-PBE0": 2.93}, "r²SCAN": {"lowest_site": {"film's_bonds_changed": {"broken": {"Al–O": 7, "Al–N": 1}, "made": {"Al–O": 5}}, "neighbours_Å": "O 2.03, O 2.08, N 2.15, O 2.17, O 2.30, O 2.57", "guest's_Bader_charge_e": 2.1, "cell's_moment_μB": 0, "film's_strain_energy_eV": 6.29, "atoms_within_3.6_Å_of_the_guest_xyz": "O -1.85 0.74 0.41; O 1.41 0.03 1.53; N 0.48 -2.09 0.14; O 1.29 0.94 -1.47; O -0.13 2.28 0.24; O -1.61 -0.79 -1.83; Al 0.22 2.32 -1.52; Al 1.28 -1.76 1.82; O -0.36 -1.33 2.75; Al 1.74 -2.28 -1.22; Al -3.10 -0.32 -0.22; Al 1.42 1.45 2.55; Al -1.89 2.53 0.89; N -2.68 -2.02 0.44; O -0.95 1.84 -2.71; O 0.75 -1.97 -2.70; O 3.11 -1.10 -1.07; Al -1.91 -2.56 -1.42; Al 2.91 0.43 -1.95; Al -1.23 0.15 -3.32; Al -1.98 -1.95 2.22"}, "highest_top": {"distance_from_the_lowest_site_Å": 5.1, "film's_bonds_changed_since_then": {"broken": {"Al–O": 8}, "made": {"Al–O": 7, "Al–N": 1}}, "neighbours_Å": "O 1.95, O 2.03, O 2.03, O 2.15, O 2.17, O 2.54", "guest's_Bader_charge_e": 2.07, "cell's_moment_μB": 0, "film's_strain_energy_eV": 6.95, "atoms_within_3.6_Å_of_the_guest_xyz": "O 0.43 1.28 1.41; O 1.72 -0.81 -0.72; O -0.42 0.74 -1.84; O -1.03 -1.04 1.57; O -0.76 -1.85 -0.86; O -2.05 1.18 0.93; Al 0.95 -2.43 -0.52; Al -0.92 0.78 2.55; Al 0.50 2.42 -1.54; Al -1.93 -1.08 -1.97; O 1.29 -2.41 1.32; Al -2.40 -1.81 0.70; Al 1.83 2.32 1.31; Al 0.14 -1.86 2.65; O -0.98 3.16 -1.02; N -3.31 -0.92 -0.75; Al -2.15 2.80 0.23; N 1.78 3.06 -0.46; O 0.29 -0.34 3.57"}, "hops": [{"top_eV": 2.62, "neighbours_at_the_top_Å": "O 1.99, O 2.11, O 2.12, O 2.13, O 2.22, O 2.23", "next_site_eV": 1.61, "neighbours_there_Å": "O 1.97, O 2.01, O 2.08, O 2.12, O 2.23, O 2.32, O 2.89", "guest_moves_Å": 2.4, "film's_largest_move_Å": 1.4, "lesser_sites_passed": 3}, {"top_eV": 3.1, "neighbours_at_the_top_Å": "O 1.86, O 2.00, O 2.12, O 2.22, O 2.26, O 2.41", "next_site_eV": 1.58, "neighbours_there_Å": "O 1.96, O 2.16, O 2.16, O 2.17, O 2.30, O 2.56, O 2.77", "guest_moves_Å": 2.4, "film's_largest_move_Å": 2.1, "lesser_sites_passed": 3}, {"top_eV": 2.83, "neighbours_at_the_top_Å": "O 1.86, O 2.02, O 2.15, O 2.16, O 2.22, O 2.40", "next_site_eV": 2.11, "neighbours_there_Å": "O 1.93, O 2.00, O 2.08, O 2.18, O 2.19, O 2.45", "guest_moves_Å": 1.4, "film's_largest_move_Å": 1.8, "lesser_sites_passed": 1}, {"top_eV": 3.22, "neighbours_at_the_top_Å": "O 1.95, O 2.03, O 2.03, O 2.15, O 2.17, O 2.54", "next_site_eV": 1.54, "neighbours_there_Å": "O 2.07, O 2.07, N 2.21, O 2.24, O 2.27, O 2.91, N 2.95", "guest_moves_Å": 4.2, "film's_largest_move_Å": 1.4, "lesser_sites_passed": 7}, {"top_eV": 2.79, "neighbours_at_the_top_Å": "O 2.01, O 2.04, O 2.07, O 2.09, O 2.19, O 2.59", "next_site_eV": 1.66, "neighbours_there_Å": "O 1.96, O 1.97, O 2.05, O 2.10, O 2.14", "guest_moves_Å": 2.3, "film's_largest_move_Å": 1.8, "lesser_sites_passed": 3}, {"top_eV": 2.66, "top_is": "the highest point of a pull or a band, as no saddle converged", "neighbours_at_the_top_Å": "O 1.96, O 1.96, O 2.03, N 2.22, O 2.37", "next_site_eV": 2.0, "neighbours_there_Å": "O 1.93, O 1.95, O 2.01, O 2.03, N 2.63", "guest_moves_Å": 1.2, "film's_largest_move_Å": 0.7, "lesser_sites_passed": 1}], "film's_bonds_changed_at_the_end": {"broken": {"Al–N": 1, "Al–O": 9}, "made": {"Al–O": 9, "Al–N": 3}}, "lasting_change_in_the_film_eV": 2.47}}}, "doubts": ["Some of these results are doubtful; see the notes after them."], "notes_on_the_results": {"doubts": ["In the single step over the highest top in cell 1, one of the film's atoms moves 1.1 Å, and the guest only 0.2 Å. That may be what frees the guest, or a lower chain may avoid it.", "The search in cell 1 was still finding lower chains or sites near its end.", "In cell 2 the guest leaves the film damaged, so a lower way probably exists, which may be a collective one.", "In the single step over the highest top in cell 2, one of the film's atoms moves 0.8 Å, and the guest only 0.1 Å. That may be what frees the guest, or a lower chain may avoid it."]}, "run_times": ["further relaxations at one charge, in r²SCAN at the searches' cutoff, in our DFT code, 2 runs (113 atoms): 51 to 73 s each on one H100.", "a stretch of the search for hops, in r²SCAN at the searches' cutoff, in our DFT code, 5 runs (113 atoms): 353 to 1,185 s each on one H100.", "searches for saddles and their ends with a learned potential, and not DFT, 4 runs (113 atoms): 588 to 699 s each on one shared H100.", "saddles from proposed paths, in r²SCAN at the searches' cutoff, in our DFT code, 2 runs (113 atoms): 97 to 142 s each on one H100.", "bands that could complete a lower chain, in r²SCAN at the searches' cutoff, in our DFT code, 2 runs (113 atoms): 13 to 32 s each on one H100.", "single points in r²SCAN, with the search for lower states, in our DFT code, 8 runs (112 to 113 atoms): 103 to 406 s each on 8 vCPUs (AMD EPYC 9755).", "single points in r²SCAN, then r²SCAN+rVV10, then PBEsol, with the search for lower states, in our DFT code, 6 runs (113 atoms): 77 to 121 s each on 8 vCPUs (AMD EPYC 9755).", "single points in HSE06, then DD-PBE0, with the search for lower states, in our DFT code, 6 runs (113 atoms): 14 to 33 s each on one H100.", "relaxations of the film with the guest taken out, in r²SCAN at the searches' cutoff, in our DFT code, 2 runs (112 atoms): 243 to 349 s each on 4 vCPUs (AMD EPYC 9755)."]}